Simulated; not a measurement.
{"formula": "NaCa3RuO6", "space_group": "R-3c", "property": "infrared spectrum", "method": {"name": "r²SCAN, from the harmonic vibrations at Γ and the Born charges, with those charges from Berry phases, and with the electronic permittivity in HSE06", "program": "dft", "known_error": "In our tests of r²SCAN on 200 measured infrared and Raman lines of 41 crystals, half of the frequencies were within 1.6% and nine in ten within 7%, soft ones worst, but no intensity was compared with a measurement; none of those tests was on a magnet."}, "notes": ["In our tests HSE06's electronic permittivity was 5% below the measured one in MnO, and 7 to 25% below PBEsol+U's in four oxides.", "By symmetry, the optical modes are 4A1g + 10Eg, seen in Raman spectra alone; 6A2u + 11Eu, seen in infrared spectra alone; and 5A1u + 6A2g, seen in neither.", "Only a few kinds of bond are examined in naming a mode's motion, so it may also stretch others.", "The lines are at their harmonic, transverse frequencies. Stability away from Γ wasn't calculated. Intensities are areas, averaged over directions and for a mole of the formula as it's written. A relative one has the largest as 100, and is null where symmetry forbids the line. Brackets give the direction of the field that is absorbed. Only the main shares of the kinetic energy are given.", "The remaining notes are on the crystal's structure and ground state.", "r²SCAN can choose the wrong magnetic order, or give one to a crystal that really has none."], "caution": "Some of these results are doubtful; see the notes after them.", "structure": {"cell": {"a": 9.209, "c": 11.133}, "sites": [["Na", "6a", 0, 0, 0.25], ["Ca", "18e", 0.3557, 0, 0.25], ["Ru", "6b", 0, 0, 0], ["O", "36f", 0.0309, 0.1886, 0.3999]], "relaxed_in": "r²SCAN", "starting_structure": "a calculated one from the Materials Project"}, "values": {"infrared_active_lines": 17, "strongest_line_cm-1": 494, "its_intensity_km_per_mol": 1649, "total_intensity_km_per_mol": 9935, "highest_polar_longitudinal_frequency_cm-1": 699, "lines": [{"frequency_cm-1": 134, "symmetry": "Eg", "relative_intensity": null, "raman_active": true, "kinetic_energy": "Na 45%, O 32%, Ca 23%"}, {"frequency_cm-1": 138, "symmetry": "Eu (⊥ c)", "relative_intensity": 8, "raman_active": false, "kinetic_energy": "Ca 56%, Ru 28%"}, {"frequency_cm-1": 149, "symmetry": "A2u (∥ c)", "relative_intensity": 1, "raman_active": false, "kinetic_energy": "Ca 68%, Ru 16%"}, {"frequency_cm-1": 159, "symmetry": "A1g", "relative_intensity": null, "raman_active": true, "kinetic_energy": "Ca 97%"}, {"frequency_cm-1": 160, "symmetry": "Eu (⊥ c)", "relative_intensity": 7, "raman_active": false, "kinetic_energy": "Ca 55%, Ru 24%, O 18%"}, {"frequency_cm-1": 162, "symmetry": "A1u", "relative_intensity": null, "raman_active": false, "kinetic_energy": "Ru 53%, Ca 26%, O 21%", "motion": "shifts RuO₆ groups"}, {"frequency_cm-1": 172, "symmetry": "A2g", "relative_intensity": null, "raman_active": false, "kinetic_energy": "Ca 54%, O 45%"}, {"frequency_cm-1": 182, "symmetry": "Eg", "relative_intensity": null, "raman_active": true, "kinetic_energy": "Ca 92%"}, {"frequency_cm-1": 194, "symmetry": "Eu (⊥ c)", "relative_intensity": 4, "raman_active": false, "kinetic_energy": "Na 44%, Ru 29%"}, {"frequency_cm-1": 201, "symmetry": "A2g", "relative_intensity": null, "raman_active": false, "kinetic_energy": "O 55%, Ca 45%"}, {"frequency_cm-1": 209, "symmetry": "A2u (∥ c)", "relative_intensity": 15, "raman_active": false, "kinetic_energy": "Ca 69%"}, {"frequency_cm-1": 226, "symmetry": "A1u", "relative_intensity": null, "raman_active": false, "kinetic_energy": "Ca 67%, O 18%, Ru 15%"}, {"frequency_cm-1": 226, "symmetry": "Eg", "relative_intensity": null, "raman_active": true, "kinetic_energy": "Ca 76%, O 24%"}, {"frequency_cm-1": 234, "symmetry": "Eu (⊥ c)", "relative_intensity": 96, "raman_active": false, "kinetic_energy": "Ca 57%, Na 23%, O 16%"}, {"frequency_cm-1": 236, "symmetry": "A1g", "relative_intensity": null, "raman_active": true, "kinetic_energy": "O 97%", "motion": "turns RuO₆ groups"}, {"frequency_cm-1": 248, "symmetry": "Eg", "relative_intensity": null, "raman_active": true, "kinetic_energy": "O 81%, Ca 15%", "motion": "turns RuO₆ groups"}, {"frequency_cm-1": 258, "symmetry": "Eu (⊥ c)", "relative_intensity": 40, "raman_active": false, "kinetic_energy": "Ca 62%, O 25%"}, {"frequency_cm-1": 263, "symmetry": "Eg", "relative_intensity": null, "raman_active": true, "kinetic_energy": "Ca 71%, Na 18%"}, {"frequency_cm-1": 270, "symmetry": "A2g", "relative_intensity": null, "raman_active": false, "kinetic_energy": "Ca 79%"}, {"frequency_cm-1": 277, "symmetry": "Eg", "relative_intensity": null, "raman_active": true, "kinetic_energy": "O 53%, Na 28%, Ca 19%"}, {"frequency_cm-1": 278, "symmetry": "A2u (∥ c)", "relative_intensity": 4, "raman_active": false, "kinetic_energy": "O 77%, Ca 22%", "motion": "bends RuO₆ groups"}, {"frequency_cm-1": 314, "symmetry": "Eu (⊥ c)", "relative_intensity": 0, "raman_active": false, "kinetic_energy": "O 93%", "motion": "bends RuO₆ groups"}, {"frequency_cm-1": 327, "symmetry": "A1u", "relative_intensity": null, "raman_active": false, "kinetic_energy": "O 94%", "motion": "bends RuO₆ groups"}, {"frequency_cm-1": 332, "symmetry": "A2g", "relative_intensity": null, "raman_active": false, "kinetic_energy": "Na 59%, Ca 21%, O 20%"}, {"frequency_cm-1": 346, "symmetry": "Eu (⊥ c)", "relative_intensity": 0, "raman_active": false, "kinetic_energy": "O 74%, Ru 18%", "motion": "bends RuO₆ groups"}, {"frequency_cm-1": 352, "symmetry": "A2u (∥ c)", "relative_intensity": 23, "raman_active": false, "kinetic_energy": "Na 74%, O 16%"}, {"frequency_cm-1": 379, "symmetry": "Eu (⊥ c)", "relative_intensity": 51, "raman_active": false, "kinetic_energy": "O 73%, Ru 19%", "motion": "bends RuO₆ groups"}, {"frequency_cm-1": 382, "symmetry": "Eg", "relative_intensity": null, "raman_active": true, "kinetic_energy": "O 99%", "motion": "bends RuO₆ groups"}, {"frequency_cm-1": 390, "symmetry": "A2u (∥ c)", "relative_intensity": 43, "raman_active": false, "kinetic_energy": "O 77%", "motion": "bends RuO₆ groups"}, {"frequency_cm-1": 410, "symmetry": "Eu (⊥ c)", "relative_intensity": 60, "raman_active": false, "kinetic_energy": "O 78%, Ru 19%", "motion": "bends RuO₆ groups"}, {"frequency_cm-1": 412, "symmetry": "A2g", "relative_intensity": null, "raman_active": false, "kinetic_energy": "O 74%, Na 25%", "motion": "bends RuO₆ groups"}, {"frequency_cm-1": 417, "symmetry": "Eg", "relative_intensity": null, "raman_active": true, "kinetic_energy": "O 99%", "motion": "bends RuO₆ groups"}, {"frequency_cm-1": 432, "symmetry": "A1g", "relative_intensity": null, "raman_active": true, "kinetic_energy": "O 100%", "motion": "bends RuO₆ groups"}, {"frequency_cm-1": 450, "symmetry": "A1u", "relative_intensity": null, "raman_active": false, "kinetic_energy": "O 80%, Ru 17%", "motion": "bends RuO₆ groups"}, {"frequency_cm-1": 494, "symmetry": "A2u (∥ c)", "relative_intensity": 100, "raman_active": false, "kinetic_energy": "O 73%, Ru 19%", "motion": "stretches Ru–O antisymmetrically"}, {"frequency_cm-1": 496, "symmetry": "Eu (⊥ c)", "relative_intensity": 84, "raman_active": false, "kinetic_energy": "O 88%", "motion": "stretches Ru–O antisymmetrically"}, {"frequency_cm-1": 559, "symmetry": "Eg", "relative_intensity": null, "raman_active": true, "kinetic_energy": "O 100%", "motion": "stretches Ru–O antisymmetrically"}, {"frequency_cm-1": 560, "symmetry": "A1u", "relative_intensity": null, "raman_active": false, "kinetic_energy": "O 87%", "motion": "stretches Ru–O antisymmetrically"}, {"frequency_cm-1": 577, "symmetry": "Eu (⊥ c)", "relative_intensity": 63, "raman_active": false, "kinetic_energy": "O 81%, Ru 15%", "motion": "stretches Ru–O antisymmetrically"}, {"frequency_cm-1": 596, "symmetry": "Eg", "relative_intensity": null, "raman_active": true, "kinetic_energy": "O 98%", "motion": "stretches Ru–O antisymmetrically"}, {"frequency_cm-1": 666, "symmetry": "A2g", "relative_intensity": null, "raman_active": false, "kinetic_energy": "O 99%", "motion": "stretches Ru–O symmetrically"}, {"frequency_cm-1": 684, "symmetry": "A1g", "relative_intensity": null, "raman_active": true, "kinetic_energy": "O 100%", "motion": "stretches Ru–O symmetrically"}]}, "ground_state": {"method": "r²SCAN", "program": "dft", "energy_above_hull_meV_per_atom": 0, "magnetic_order": "antiferromagnetic"}, "notes_on_the_results": {"notes": ["The second strongest line, at 234 cm⁻¹, is 96% as strong as the strongest, so a small error could make them change places.", "The Born charges, as means over directions and each element's atoms, are 0.94 for Na, 2.58 for Ca, 5.53 for Ru and −2.37 for O. A line's dipole needn't follow from the mean Born charges, since their principal values run from 0.70 to 1.41 for Na, from 2.01 to 3.22 for Ca and from −3.88 to −1.49 for O.", "The remaining notes are on the crystal's structure and ground state.", "Without a U, the gap in r²SCAN of a compound with moments on an open d shell can be several times too narrow.", "The ground state leaves out spin–orbit coupling, which is strong on Ru, and can change or remove the moments, and with them the order and any gap."]}, "run_times": {"this_property": ["r²SCAN finite-difference Γ-point phonons with their ground state (22 atoms, 54 k-points, spin-polarised): 3.2 min on 16 vCPUs (AMD EPYC).", "r²SCAN single point with Berry-phase polarisation, 13 runs (22 atoms, 5×5×5 k-mesh, spin-polarised): 9 to 67 s each on 16 vCPUs, summing to 7.7 min.", "HSE06 single point (22 atoms, 3×3×3 k-mesh, spin-polarised): 30 s on 16 vCPUs (AMD EPYC).", "HSE06 DFPT permittivity and Born charges with their ground state (22 atoms, 3×3×3 k-mesh, further k-points of its own for the field's response, spin-polarised): 3.6 min on 32 vCPUs (Intel Xeon).", "Together these used 4.9 vCPU-hours."]}}